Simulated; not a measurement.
{"formula": "La3Cu4Zn4", "space_group": "Immm", "property": "orbital make-up of the electronic states", "method": {"name": "r²SCAN, with Löwdin's projections of the states", "program": "our DFT code", "known_error": "In our tests on 61 crystals, our DFT code and VASP agreed within 0.05 eV on a centre and 1 point on a share nine times in ten, but another choice of orbitals often changes a share by 10 to 60% of itself, and typically moves a centre by 0.1 eV, or by 0.3 for an early metal's d and 0.7 for a metal's p."}, "notes": ["Our DFT code projects the states on free atoms' orbitals, made orthogonal by Löwdin's method, and our own script averages over energy, so counts and shares are approximate.", "A shell's centre is the mean energy of the middle 80% of its filled states, over all its element's atoms, and its marks are the means around their 10% and 90% points. Its count includes its share of the bonds, so a formally empty shell has one too.", "In our tests against measurement (in arXiv:1505.05245 and arXiv:2007.11150), r²SCAN put the d states of Zn and Cd 1.6 to 3.2 eV too high.", "Energies are from the Fermi level, and states are counted down to −12 eV, or −17 for La 5d and Zn 3d. A shell may have gaps between its marks, so its centre is a mean and needn't be a level. Weight in a distant band can pull a mark far out, and the centre too.", "Densities of states are of both spins, and are converged to about 5%, except beside narrow peaks and in dips. Those at the Fermi level are averaged over about 0.1 eV, so beside a steep edge they take in its tail.", "The d shell of La is wide enough to take in part of the neighbours' states, so its weight in the filled states and at the Fermi level can be too high.", "The f shell of La is empty in the free atom, so its count is mixed in from other states, and its weight in the filled states and at the Fermi level depends much on the projection."], "caution": "Some of these results are doubtful; see the notes after them.", "values": {"filled_shells": {"La 5d": {"electrons_per_atom": 2.6, "centre_eV": -2.1, "lower_mark_eV": -5.3, "upper_mark_eV": -0.2}, "La 4f": {"electrons_per_atom": 0.2, "centre_eV": -1.54, "lower_mark_eV": -4.3, "upper_mark_eV": -0.1}, "Cu 3d": {"electrons_per_atom": 9.7, "centre_eV": -3.22, "lower_mark_eV": -3.8, "upper_mark_eV": -2.7}, "Zn 3d": {"electrons_per_atom": 9.9, "centre_eV": -7.39, "lower_mark_eV": -7.6, "upper_mark_eV": -7.2}}, "states_at_the_fermi_level_per_eV_per_atom": 0.61, "mean_states_per_eV_per_atom_in_ranges_from_the_fermi_level": {"−1.5 to 0 eV": 0.48, "−0.3 to 0 eV": 0.61, "0 to 0.3 eV": 0.75, "0 to 1.5 eV": 0.73}, "shares_at_the_fermi_level_percent": {"La 5d": 48, "La 4f": 6, "Cu 3d": 4, "Zn 3d": 1, "the rest": 41}, "states_at_the_fermi_level_per_eV_per_atom_of_its_element": {"La 5d": 1.07, "La 4f": 0.12, "Cu 3d": 0.069, "Zn 3d": 0.009}}, "structure": {"cell": {"a": 3.981, "b": 4.259, "c": 26.199}, "sites": [["La", "2a", 0, 0, 0], ["La", "4j", 0.5, 0, 0.3496], ["Cu", "4i", 0, 0, 0.4519], ["Cu", "4j", 0.5, 0, 0.1951], ["Zn", "4i", 0, 0, 0.2511], ["Zn", "4j", 0.5, 0, 0.0984]], "relaxed_in": "r²SCAN", "starting_structure": "a calculated one from the Alexandria database"}, "ground_state": {"method": "r²SCAN", "program": "our DFT code", "energy_above_hull_meV_per_atom": 30, "magnetic_order": "none"}, "notes_on_the_results": {"notes": ["Within 1.5 eV of the Fermi level the density of states, per eV and atom and averaged over about 0.1 eV, is highest (1.09) at +0.40 eV. It stays above half of that from −0.53 to +1.08 eV. Within 1.5 eV of the Fermi level it is lowest (0.30) at −1.40 eV.", "The rest of the states lies in shells that aren't named, such as most elements' outer s, or in no orbital, as between the atoms. At the Fermi level it is so large that the named shells are a poor description. Most metals' empty p shells aren't projected on, so their neighbours' counts and shares take in part of that weight."]}, "run_times": {"this_property": ["Our DFT code, r²SCAN single point with density of states (11 atoms, 9×9×9 k-mesh, 17×17×17 k-mesh for the density of states): 85 s on 16 vCPUs (AMD EPYC)."]}}